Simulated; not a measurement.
{"material": "Fm-3m TbTe(100) on Pm-3m HfIr₃(100)", "family": "joints between two conductors", "design": {"substrate": "HfIr3", "film": "TbTe", "fit": 1}, "method": "One abrupt interface between two stoichiometric slabs in vacuum, at 0 K, with the film strained to the substrate. Indices are on the axes of each space group's standard setting. Each crystal was relaxed beforehand in r²SCAN+rVV10 in VASP. The learned potential PET-MAD ranked its faces and endings, and with D3 chose the arrangement, and but for magnetic metals and some other magnets set the film's thinning and inner displacements and each slab's far face, which DFT holds as they are. r²SCAN+rVV10 in our DFT code (PAW, 480 eV, dipole correction) relaxed up to 6 Å on each side of the interface, and the same atoms of each slab alone, for up to three pairs of endings. The values are those of the pair with the highest work of separation less the cost of its two cuts, which is the potential's less what the bare slabs gain in DFT.", "check_against_measurements": {"summary": "The works were compared with published values for 30 pairs. The 6 pairs of solid elements, whose values rest on estimated surface energies, were 0.27 J/m² off (root mean square), but the 24 of a metal on a carbide, nitride or boride, mostly measured as liquid drops and then raised by 28% (the median by which the solid metals' calculated surface energies exceed their liquids' measured surface tensions), were 1.3 J/m² too high on average, and their differences hardly beat predicting none (1.15 against 1.26 J/m²). The work functions of 41 faces, nearly all of elements, were 0.31 eV off, and 0.11 eV too low on average. Works between other compounds, and the distance, are unchecked. About a fifth of the library was added after this comparison: most of its magnets, ordered alloys and semimetals, every crystal of over 24 atoms, and those with Pr, Nd or a noble gas.", "properties": {"work of separation": {"bar": "missed, with an error in a change of 1.18 J/m², against a bar of 0.45 and 1.44 for predicting no change", "least_change_taken_as_resolved": "1.45 J/m²"}, "contact potential": {"bar": "missed, with an error in a change of 0.41 eV, against a bar of 0.30 and 0.82 for predicting no change", "least_change_taken_as_resolved": "0.45 eV"}}}, "known_limit": "Where our DFT code holds a lanthanide's 4f shell in the core, it uses pslibrary's PAW files with an added f projector. That projector was set by agreement with VASP, so a repeat in VASP isn't wholly independent.", "warnings": ["The 4f electrons of Tb are held in the core, as for a trivalent atom, by pslibrary's PAW files with an added f projector that was set by agreement with VASP.", "Nothing tests how far the two crystals would react in time, or whether this interface could be grown. Other faces, endings or oxygen contents can give very different values."], "substrate": {"formula": "HfIr3", "space_group": "Pm-3m", "lattice_lengths_A": [3.926, 3.926, 3.926], "face": "(100)", "cells_in_the_ending": 1, "outer_planes_before_relaxing": "Ir₂, HfIr at 2.0 Å", "on_the_relaxed_bare_face": "each element's outermost atom lies at a depth of 0.0 Å for Ir and 1.9 Å for Hf", "bare_work_function_eV": 5.14}, "film": {"formula": "TbTe", "space_group": "Fm-3m", "lattice_lengths_A": [6.145, 6.145, 6.145], "face": "(100)", "cells_in_the_ending": 1, "outer_planes_before_relaxing": "TbTe, TbTe at 3.1 Å", "on_the_relaxed_bare_face": "each element's outermost atom lies at a depth of 0.0 Å for Te and 0.7 Å for Tb", "note": "The lattice lengths are the unstrained crystal's, and the bare levels the strained film's.", "bare_work_function_eV": 3.27}, "fit": "4 cells of TbTe(100) on 5 of HfIr₃(100), with [01-1] along [012], in 77.1 Å² and 92 atoms; the film is strained by +1.0% and +1.0% in the plane and +0.0% along its normal", "values": {"work_of_separation_J_per_m2": 3.24, "shortest_distance_across_A": 2.65, "contact_potential_eV": -1.87}, "standard_errors": {}, "definitions": {"work_of_separation_J_per_m2": "The energy to part the interface into two relaxed slabs, with the film still strained.", "shortest_distance_across_A": "The shortest distance between an atom of the substrate and one of the film.", "contact_potential_eV": "The film's work function less the substrate's, on the bare faces that join."}, "search": ["the learned potential PET-MAD, with D3's dispersion, relaxed 32 placings of 2 pairs of endings, and has a work of separation of 3.12 J/m² for this one", "HfIr₃ ends, before relaxing and in one cell of its face, in Ir₂, HfIr at 2.0 Å", "TbTe ends, before relaxing and in one cell of its face, in TbTe, TbTe at 3.1 Å", "the potential has no spin, and was given Y in place of Tb"], "other_endings": ["in the same DFT with HfIr₃ ending in HfIr, Ir₂ at 2.0 Å, which ranks 0.91 J/m² behind: contact potential −1.58 eV and work of separation 2.34 J/m², with a bare work function of 4.85 eV for HfIr₃ and Te–Ir nearest across (its joined cell's furthest atom, of Tb, moved 0.60 Å)"], "bonding": "shortest distance across 2.65 Å (Te–Ir, the film's atom first); contacts within 1.17 times their covalent radii and 0.7 Å of both atoms' shortest: Te–Ir 10.4 per nm² at 2.65–3.09 Å, Tb–Ir 18.2 per nm² at 2.68–3.25 Å", "structure": {"cell_A": [[3.926, 7.852, 0.0], [-7.852, 3.926, 0.0], [0.0, 0.0, 35.84]], "symbols": "Hf Ir Ir Ir Hf Ir Ir Ir Hf Ir Ir Ir Hf Ir Ir Ir Hf Ir Ir Ir Hf Ir Ir Ir Hf Ir Ir Ir Hf Ir Ir Ir Hf Ir Ir Ir Hf Ir Ir Ir Hf Ir Ir Ir Hf Ir Ir Ir Hf Ir Ir Ir Hf Ir Ir Ir Hf Ir Ir Ir Tb Te Tb Te Tb Te Tb Te Tb Te Tb Te Tb Te Tb Te Tb Te Tb Te Tb Te Tb Te Tb Te Tb Te Tb Te Tb Te", "substrate_atoms": 60, "positions_from_the_learned_potential_A": [[-3.92, 3.92, 7.12], [-1.96, 5.88, 7.13], [-3.92, 5.89, 9.04], [-1.96, 3.93, 9.04], [-3.93, 3.93, 11.05], [-1.96, 5.89, 11.01], [-3.92, 5.9, 12.99], [-1.97, 3.93, 12.99], [-3.97, 3.94, 14.91], [-1.94, 5.9, 14.98], [-3.93, 5.89, 16.83], [-2.03, 3.95, 16.82], [-3.92, 7.85, 7.12], [-1.96, 9.81, 7.13], [-3.92, 9.81, 9.04], [-1.96, 7.85, 9.04], [-3.93, 7.85, 11.05], [-1.96, 9.81, 11.01], [-3.93, 9.81, 12.99], [-1.96, 7.85, 12.99], [-3.93, 7.85, 14.96], [-1.95, 9.77, 14.98], [-3.92, 9.82, 16.83], [-1.93, 7.89, 16.92], [-3.92, 11.78, 7.12], [-5.89, 5.88, 7.13], [0.0, 1.96, 9.04], [-5.89, 3.93, 9.04], [3.92, 7.85, 11.05], [-5.89, 5.89, 11.01], [-0.0, 1.97, 12.99], [-5.89, 3.93, 12.97], [-7.81, 3.92, 14.91], [-5.9, 5.93, 14.98], [0.03, 1.94, 16.9], [-5.89, 3.93, 16.86], [0.0, 3.92, 7.12], [1.97, 5.88, 7.13], [0.0, 5.89, 9.04], [-5.89, 7.85, 9.04], [-0.0, 3.93, 11.05], [1.96, 5.89, 11.01], [0.0, 5.89, 12.99], [1.96, 3.93, 12.99], [-0.01, 3.91, 14.96], [1.94, 5.88, 14.98], [0.0, 5.89, 16.85], [1.93, 3.89, 16.92], [0.0, 7.85, 7.12], [-1.96, 1.96, 7.13], [0.0, 9.81, 9.04], [1.96, 7.85, 9.04], [-0.0, 7.85, 11.05], [-1.96, 1.96, 11.01], [0.0, 9.81, 12.99], [1.96, 7.85, 12.99], [0.01, 7.87, 14.96], [-1.96, 1.96, 15.0], [-3.96, 1.99, 16.9], [2.03, 7.83, 16.82], [1.97, 4.89, 28.13], [-0.98, 3.91, 28.72], [-0.97, 3.92, 25.61], [1.97, 4.9, 25.21], [1.96, 4.91, 22.1], [-0.96, 3.95, 22.37], [-0.44, 4.02, 19.02], [2.41, 5.13, 19.19], [0.0, 0.97, 28.13], [0.99, 7.84, 28.72], [0.99, 7.84, 25.61], [0.01, 0.97, 25.21], [0.02, 1.01, 22.14], [0.97, 7.84, 22.37], [0.44, 7.76, 19.02], [-0.46, 0.83, 19.24], [-1.96, 6.86, 28.13], [-4.9, 5.87, 28.72], [-4.9, 5.88, 25.61], [-1.95, 6.86, 25.21], [-1.96, 6.89, 22.11], [-4.9, 5.89, 22.4], [-5.4, 5.74, 19.15], [-2.41, 6.66, 19.19], [-3.92, 2.93, 28.13], [-2.94, 9.8, 28.72], [-2.94, 9.8, 25.61], [-3.92, 2.94, 25.21], [-3.94, 2.93, 22.13], [-2.94, 9.83, 22.4], [-2.45, 9.96, 19.15], [-3.47, 3.1, 19.24]], "relaxed_positions_A": [[-3.92, 3.92, 7.12], [-1.96, 5.88, 7.13], [-3.92, 5.89, 9.04], [-1.96, 3.93, 9.04], [-3.93, 3.93, 11.05], [-1.96, 5.89, 11.01], [-3.92, 5.89, 12.99], [-1.97, 3.93, 12.99], [-3.97, 3.93, 14.9], [-1.93, 5.89, 14.97], [-3.91, 5.89, 16.85], [-2.04, 3.95, 16.82], [-3.92, 7.85, 7.12], [-1.96, 9.81, 7.13], [-3.92, 9.81, 9.04], [-1.96, 7.85, 9.04], [-3.93, 7.85, 11.05], [-1.96, 9.81, 11.01], [-3.93, 9.81, 12.99], [-1.97, 7.86, 12.99], [-3.93, 7.85, 14.94], [-1.97, 9.78, 15.0], [-3.94, 9.81, 16.85], [-1.95, 7.9, 16.95], [-3.92, 11.78, 7.12], [-5.89, 5.88, 7.13], [0.0, 1.96, 9.04], [-5.89, 3.93, 9.04], [3.92, 7.85, 11.05], [-5.89, 5.89, 11.01], [-0.0, 1.97, 12.99], [-5.89, 3.93, 12.98], [-7.81, 3.93, 14.9], [-5.89, 5.93, 15.0], [0.01, 1.91, 16.94], [-5.89, 3.93, 16.89], [0.0, 3.92, 7.12], [1.97, 5.88, 7.13], [0.0, 5.89, 9.04], [-5.89, 7.85, 9.04], [-0.0, 3.93, 11.05], [1.96, 5.89, 11.01], [-0.0, 5.89, 12.98], [1.96, 3.92, 12.99], [-0.0, 3.9, 14.96], [1.93, 5.89, 14.97], [-0.0, 5.89, 16.87], [1.94, 3.88, 16.95], [0.0, 7.85, 7.12], [-1.96, 1.96, 7.13], [0.0, 9.81, 9.04], [1.96, 7.85, 9.04], [-0.0, 7.85, 11.05], [-1.96, 1.96, 11.01], [0.0, 9.81, 12.99], [1.96, 7.85, 12.99], [-0.0, 7.88, 14.96], [-1.96, 1.96, 14.99], [-3.94, 2.02, 16.94], [2.03, 7.83, 16.82], [1.97, 4.87, 28.21], [-0.97, 3.88, 28.79], [-0.97, 3.89, 25.68], [1.98, 4.87, 25.29], [2.01, 4.9, 22.24], [-0.95, 3.97, 22.41], [-0.54, 3.96, 19.04], [2.29, 5.11, 19.27], [0.01, 0.94, 28.21], [0.99, 7.81, 28.79], [0.99, 7.81, 25.68], [0.01, 0.95, 25.29], [-0.05, 1.01, 22.28], [0.95, 7.82, 22.41], [0.54, 7.82, 19.04], [-0.34, 0.84, 19.35], [-1.95, 6.83, 28.21], [-4.9, 5.85, 28.79], [-4.9, 5.85, 25.68], [-1.95, 6.84, 25.29], [-2.01, 6.9, 22.25], [-4.93, 5.86, 22.43], [-5.31, 5.79, 19.17], [-2.3, 6.67, 19.28], [-3.92, 2.9, 28.21], [-2.93, 9.77, 28.79], [-2.93, 9.78, 25.68], [-3.91, 2.91, 25.29], [-3.88, 2.94, 22.28], [-2.92, 9.85, 22.43], [-2.54, 9.92, 19.17], [-3.58, 3.09, 19.35]], "largest_force_eV_per_A": 0.043}, "run_times": ["structure search with the learned potential PET-MAD and D3 (92 atoms): 180 s on 16 vCPUs (AMD EPYC).", "r²SCAN+rVV10 relaxation of a slab in our DFT code, 5 runs (32 to 92 atoms): 30 to 192 s each on 16 vCPUs (AMD EPYC).", "r²SCAN+rVV10 single point of a slab in our DFT code, 5 runs (32 to 92 atoms): 36 to 821 s each on 16 vCPUs (AMD EPYC, Intel Xeon)."]}